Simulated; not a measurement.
{"fragment": "O", "formula": "O", "face": "θ-CuAl₂(101)", "about": "Part of a network of reactions for the thermal atomic layer deposition of CuAl2 on itself. The slab was cut from the crystal at rev-vdW-DF2's lattice (a = 6.044, c = 4.870 Å), and is 6.3 Å thick, with its lowest 42% of atoms held and Al and Cu outermost. In rev-vdW-DF2 its surface energy is 20% above that of the lowest face that was tried, (001), at chemical potentials midway between those of the film's equilibria with its two neighbouring solids. In rev-vdW-DF2's tests of this slab with Cl, CO and an adatom, a finer k-mesh than the energies' moved an energy of adsorption by up to 0.03 eV (2.5%), a wider cell (where the site was the same) by 0.01 eV (1.1%), and more held layers by 0.11 eV (10.4%), where the percentages are of those energies' mean size. By rev-vdW-DF2's static energies this ending would take up more Al even at the film's Al-poor limit, so a lone fragment here binds to a face that would probably be partly covered. The film is taken to be this form of the crystal, though it may grow in another, or be amorphous.", "method": "Plane-wave PAW DFT. rev-vdW-DF2 made the structures and vibrations, from starts that learned potentials proposed, and r²SCAN+rVV10, optB88-vdW and RPBE are single points on those structures. optB88-vdW is close kin to rev-vdW-DF2, so their agreement shows little, and RPBE has no dispersion, so it binds large fragments too weakly. A star marks what is adsorbed. Each fragment is alone in its cell on a clean face, where a film that grows is crowded and rough. Energies are electronic, with no zero-point energy unless they say so. The slab is Al48Cu24, with its lowest 30 atoms held, in a cell of 1.41 nm² by 20 Å, with a dipole correction. Its k-mesh is 2×2 shifted for structures and 3×3 shifted for energies, which are extrapolated from a Gaussian smearing of 0.2 eV. Each energy had a search for lower electronic states. rev-vdW-DF2's also tested for a magnet, and the other methods have spin only where it found one. Free molecules and solids were relaxed in rev-vdW-DF2 too, in cells and meshes of their own, and each method has one cutoff for them and the slab. Atoms count as bonded within 1.22 times the sum of their covalent radii plus 0.1 Å, and hollows of different stacking aren't told apart. Wavenumbers are with the slab held still, so by the reduced mass the stretch of a bond to one of its atoms is too low, by up to about half where that atom is much the lighter.", "search": "The learned potential PET-MAD relaxed 32 starts, which were made by docking it at random sites. Another learned potential relaxed 48 more starts. DFT relaxed 4 of the proposed structures.", "known_errors": ["Against 9 binding energies of H, O and small molecules on Ru, Rh and Ir, derived from measurements, the mean absolute error was 0.33 eV (29% of the mean size) in rev-vdW-DF2, 0.49 (43%) in r²SCAN+rVV10, 0.33 (29%) in optB88-vdW and 0.29 (25%) in RPBE. In rev-vdW-DF2, all of them were too strong. RPBE's error is mostly that of NH₃ and two alkanes, which it binds too weakly or not at all. In rev-vdW-DF2, 7 differences between them of over 0.2 eV (0.61 on average) were 25% off, and 100% had the right sign. So rev-vdW-DF2 missed our pass mark (0.2 eV and 25%, with differences under 50% off and 85% right in sign). Trends between faces are barely tested. No measured case had a halogen, a precursor or a large ligand, or was on Mo or a compound.", "A random 75 early fragments were searched again, about three times as hard and from another seed. In rev-vdW-DF2 that found a state over 0.1 eV lower (3% of a mean formation energy) in 6 of them, by at most 0.8 eV. The larger ones among them had had about 50 to 65 starts on PET-MAD, where later ones have 112."], "formation_energy_eV": {"reaction": "H2O(g) → O* + H2(g)", "rev-vdW-DF2": -1.66, "r²SCAN+rVV10": -1.73, "optB88-vdW": -1.88, "RPBE": -1.04, "range": "0.84 eV, 53% of their mean size (0.22 eV without RPBE)", "signs": "agree"}, "in_rev-vdW-DF2": {"bonded": "O to 3 Al", "bonds_to_the_slab_Å": {"O1–Al(s)": [1.8, 1.83, 1.89]}, "bader_charge_e": -1.79, "work_function_eV": {"clean": 4.6, "with_it": 4.58}, "largest_move_of_a_slab_atom_Å": 0.42, "wavenumbers_cm-1": "312 396 567", "poses_and_their_eV_above_it_on_the_structures_mesh": [["O to 3 Al", 0.0], ["O to 2 Al and 1 Cu", 0.55], ["O to 2 Al and 1 Cu", 0.69], ["O to 2 Al and 1 Cu", 0.77]], "structure_Å": "O1 0.00 0.00 -0.36; Al(s) 0.78 -0.81 -1.80; Al(s) -1.52 0.98 -0.41; Al(s) 1.32 1.32 -0.03"}, "run_times": ["a search for a fragment's poses with the learned potential PET-MAD (73 atoms): 54 s on 16 vCPUs (AMD EPYC).", "relaxations with a learned potential, and not DFT (73 atoms): 3 s on one shared H100.", "rev-vdW-DF2 relaxation of a slab, 5 runs (72 to 73 atoms): 48 to 167 s each on 16 vCPUs (AMD EPYC, Intel Xeon).", "rev-vdW-DF2 single point on a slab, with a search for lower electronic states, 3 runs (72 to 73 atoms): 13 to 462 s each on 16 vCPUs (AMD EPYC, Intel Xeon).", "r²SCAN+rVV10 single point on a slab, with a search for lower electronic states, 2 runs (72 to 73 atoms): 125 to 148 s each on 16 vCPUs (AMD EPYC, Intel Xeon).", "optB88-vdW single point on a slab, with a search for lower electronic states, 2 runs (72 to 73 atoms): 33 to 34 s each on 16 vCPUs (AMD EPYC).", "RPBE single point on a slab, with a search for lower electronic states, 2 runs (72 to 73 atoms): 25 to 50 s each on 16 vCPUs (AMD EPYC, Intel Xeon).", "rev-vdW-DF2 force constants of an adsorbate by finite differences in the DFT code (73 atoms): 145 s on 16 vCPUs (Intel Xeon)."]}